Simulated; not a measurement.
{"formula": "LiCaPuF8", "space_group": "C2", "property": "electric field gradients and quadrupole couplings", "method": {"name": "r²SCAN+U (U = 1 eV on Pu)", "program": "dft", "known_error": "In our tests on 74 crystals, none a known magnet or with a U, 83 quadrupole couplings lay typically 10% from the measured ones, but small ones can be far off, and in four salts with nearly degenerate d orbitals Fe's Mössbauer splittings were mostly 1.6 to 3 times too large."}, "notes": ["The gradients are for atoms at rest. Vzz is the tensor's principal value of largest size. A coupling is the size of eQVzz/h, for the isotope's tabulated quadrupole moment Q (Stone, IAEA, INDC(NDS)-0833, 2021). A site's number counts its element's sites in the structure's order.", "Spin–orbit coupling is left out, which can move the gradients at and beside Pu. In our tests it moved some heavy elements' by next to nothing, and Bi's in Bi₂Se₃ by over half.", "The gradients are those of the magnetic state, whose order, uneven filling of the orbitals or slight distortion can give a site a gradient or an asymmetry that the structure's symmetry forbids. Where it makes a site's atoms differ, the largest is given. An NQR line leaves out the hyperfine field of that order, which would split it.", "The remaining notes are on the crystal's structure and ground state.", "With spin–orbit coupling a gap in r²SCAN+U is usually too narrow, so it needn't be nearer the real one than the gap without.", "r²SCAN+U can choose the wrong magnetic order, or give one to a crystal that really has none."], "caution": "The crystal's structure or ground state is in some doubt; see the notes after the results.", "values": {"sites": {"Li": {"Vzz_1e21_V_per_m2": -0.055, "asymmetry": 0.7, "Vzz_axis": "at 56° to its shortest bond (to F)", "isotope": "7Li", "quadrupole_coupling_size_MHz": 0.053, "highest_NQR_line_MHz": 0.029}, "Ca": {"Vzz_1e21_V_per_m2": 1.75, "asymmetry": 0.08, "isotope": "43Ca", "quadrupole_coupling_size_MHz": 1.73, "highest_NQR_line_MHz": 0.37}, "Pu": {"Vzz_1e21_V_per_m2": null}, "F1": {"Vzz_1e21_V_per_m2": 7.22, "asymmetry": 0.2}, "F2": {"Vzz_1e21_V_per_m2": 5.28, "asymmetry": 0.43}, "F3": {"Vzz_1e21_V_per_m2": 6.38, "asymmetry": 0.59}, "F4": {"Vzz_1e21_V_per_m2": 6.87, "asymmetry": 0.39}}}, "structure": {"cell": {"a": 6.713, "b": 10.805, "c": 4.994, "beta": 127.78}, "sites": [["Li", "2a", 0, 0, 0], ["Ca", "2b", 0, 0.7003, 0.5], ["Pu", "2a", 0, 0.4381, 0], ["F", "4c", 0.1291, 0.2894, 0.3442], ["F", "4c", 0.1494, 0.8716, 0.8872], ["F", "4c", 0.2171, 0.5255, 0.5001], ["F", "4c", 0.2168, 0.5961, 0.0029]], "relaxed_in": "r²SCAN+U (U = 1 eV on Pu)", "starting_structure": "a calculated one, made by putting other elements into a structure from the Materials Project or the Crystallography Open Database and relaxing it with the learned potential PET-OMat"}, "ground_state": {"method": "r²SCAN+U", "program": "dft", "energy_above_hull_meV_per_atom": 50, "magnetic_order": "ferromagnetic", "kind_of_order_is_decided_in_this_method": false}, "notes_on_the_results": {"notes": ["In 10²¹ V/m², Vzz comes out as +37.8 (asymmetry 0.75) at Pu. That isn't given as a value, since the f shell may be partly filled, and this calculation can't be relied on for which of its orbitals are filled.", "The remaining notes are on the crystal's structure and ground state.", "The crystal's relaxation moved far from the starting structure.", "The crystal's relaxation began in space group I-4 with 11 atoms in the primitive cell, and didn't keep that symmetry.", "The ground state's moments on plutonium are the spins alone, without the orbital moments that spin–orbit coupling brings. The real moments on plutonium, and their order, may be quite different, or they may vanish.", "The magnetic order is undecided, since the lowest states are too close to rank with confidence.", "The gap depends on the order: in r²SCAN+U and on the same k-points, another state, with opposed spins and no net moment, has a gap that is 0.07 eV wider.", "The electrons with a U may settle in several states, and this is the lowest that a search found in this cell. An order of f orbitals can distort a crystal far more here than it really does."]}, "run_times": {"this_property": ["r²SCAN+U single point with electric field gradients (11 atoms, 288 k-points, spin-polarised): 59 s on 16 vCPUs (Intel Xeon)."]}}